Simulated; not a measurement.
{"formula": "ZnInON", "space_group": "Pmc2_1", "property": "elastic stiffness", "method": {"name": "r²SCAN, from the stresses under strains of about 1% with the atoms relaxed, at 0 K", "program": "dft", "known_error": "In our tests of r²SCAN on semiconductors and insulators without moments, the bulk modulus was typically 6% from the measured one (167 crystals), and the shear modulus 4%, mostly too high (57). The strained cells have tetrahedra with Blöchl's correction."}, "notes": ["The constants are the independent ones, in Voigt's notation, with x along a and y in the plane of a and b.", "The first three moduli are a polycrystal's, as Hill's means of Reuss's and Voigt's bounds, and they give the sound speeds and the Debye temperature. The hydrostatic bulk modulus is a single crystal's, in the limit of zero pressure. The minimum conductivity is Cahill's estimate of what vibrations alone would carry in the same solid fully disordered, at high temperature, and isn't the crystal's.", "An elastically stable crystal can still have unstable vibrations.", "The remaining notes are on the crystal's structure and ground state.", "The gap of an oxide of Zn, Cd, In or tetravalent Sn in r²SCAN is often half the real one."], "values": {"bulk_modulus_GPa": 136, "shear_modulus_GPa": 45.2, "young_modulus_GPa": 122, "poisson_ratio": 0.35, "elastically_stable": true, "elastic_constants_GPa": {"C11": 235, "C12": 121, "C13": 103, "C22": 190, "C23": 91.4, "C33": 187, "C44": 37.2, "C55": 44.5, "C66": 48.0}, "density_g_per_cm3": 6.38, "hydrostatic_bulk_modulus_GPa": 135, "bulk_modulus_bounds_GPa": [135, 138], "shear_modulus_bounds_GPa": [44.8, 45.7], "universal_anisotropy_index": 0.12, "bulk_over_shear_modulus": 3.01, "young_moduli_along_x_y_z_GPa": [144, 117, 130], "linear_compressibilities_along_x_y_z_per_TPa": [1.4, 2.84, 3.19], "longitudinal_sound_speed_km_per_s": 5.55, "transverse_sound_speed_km_per_s": 2.66, "mean_sound_speed_km_per_s": 2.99, "debye_temperature_K": 373, "minimum_lattice_thermal_conductivity_W_per_m_K": 1.1}, "structure": {"cell": {"a": 3.453, "b": 5.809, "c": 5.452}, "sites": [["Zn", "2a", 0, 0.1772, 0], ["In", "2b", 0.5, 0.332, 0.4863], ["O", "2a", 0, 0.1568, 0.619], ["N", "2b", 0.5, 0.3168, 0.0973]], "relaxed_in": "r²SCAN", "starting_structure": "a calculated one from the Open Quantum Materials Database"}, "ground_state": {"method": "r²SCAN", "program": "dft", "energy_above_hull_meV_per_atom": 51, "magnetic_order": "none"}, "run_times": {"this_property": ["r²SCAN relaxation in a fixed cell for the elastic constants, 6 runs (8 atoms, 3,120 k-points): from 42 s (4 steps) to 55 s (5 steps) on 16 vCPUs (AMD EPYC), summing to 5.0 min."]}}